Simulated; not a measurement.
{"formula": "CdAtBr", "space_group": "P2_1/m", "property": "orbital make-up of the electronic states", "method": {"name": "r²SCAN+rVV10, with Löwdin's projections of the states", "program": "our DFT code", "known_error": "In our tests on 61 crystals, our DFT code and VASP agreed within 0.05 eV on a centre and 1 point on a share nine times in ten, but another choice of orbitals often changes a share by 10 to 60% of itself, and typically moves a centre by 0.1 eV, or by 0.3 for an early metal's d and 0.7 for a metal's p."}, "notes": ["Our DFT code projects the states on free atoms' orbitals, made orthogonal by Löwdin's method, and our own script averages over energy, so counts and shares are approximate.", "A shell's centre is the mean energy of the middle 80% of its filled states, over all its element's atoms, and its marks are the means around their 10% and 90% points. Its count includes its share of the bonds, so a formally empty shell has one too.", "In our tests against measurement (in arXiv:1505.05245 and arXiv:2007.11150), r²SCAN put the d states of Zn and Cd 1.6 to 3.2 eV too high.", "Energies are from the valence-band top, and states are counted down to −17 eV. A shell may have gaps between its marks, so its centre is a mean and needn't be a level. Weight in a distant band can pull a mark far out, and the centre too.", "The shares of the highest filled and the lowest empty state are means over any states that are degenerate with them. Those within 0.3 eV can differ, since a flatter band nearby can outweigh that state.", "These states are calculated without spin–orbit coupling, which would split At 6p and Br 4p.", "The remaining notes are on the crystal's structure and ground state.", "Nearly all the compounds of At from which the hull is built are copies of like elements' compounds, so a missing competing phase is likelier than usual.", "Spin–orbit coupling, left out unless a result names it, is strong in At. In our r²SCAN tests it raised four astatides' formation energies by 0.2 eV per At atom, lowered KAtF₄'s by as much, and narrowed the astatides' gaps by up to 0.9 eV.", "The gap in r²SCAN+rVV10 is typically 20 to 30% too narrow, by our tests.", "With spin–orbit coupling a gap in r²SCAN+rVV10 is usually too narrow, so it needn't be nearer the real one than the gap without."], "caution": "Some of these results are doubtful; see the notes after them.", "values": {"filled_shells": {"Cd 4d": {"electrons_per_atom": 10.0, "centre_eV": -8.19, "lower_mark_eV": -8.3, "upper_mark_eV": -8.1}, "At 6p": {"electrons_per_atom": 5.5, "centre_eV": -1.68, "lower_mark_eV": -3.8, "upper_mark_eV": -0.6}, "Br 4p": {"electrons_per_atom": 5.6, "centre_eV": -2.62, "lower_mark_eV": -4.3, "upper_mark_eV": -1.2}}, "shares_within_0.3_eV_of_the_valence_band_top_percent": {"At 6p": 94, "Br 4p": 3, "Cd 4d": 1, "the rest": 1}, "shares_within_0.3_eV_of_the_conduction_band_bottom_percent": {"At 6p": 17, "Br 4p": 10, "the rest": 73}, "shares_of_the_highest_filled_state_percent": {"At 6p": 95, "Br 4p": 3, "Cd 4d": 1, "the rest": 1}, "shares_of_the_lowest_empty_state_percent": {"At 6p": 15, "Br 4p": 9, "the rest": 76}}, "structure": {"cell": {"a": 7.157, "b": 4.195, "c": 6.904, "beta": 93.48}, "sites": [["Cd", "2e", 0.2465, 0.25, 0.0063], ["At", "2e", 0.6007, 0.25, 0.2663], ["Br", "2e", 0.908, 0.25, 0.7792]], "relaxed_in": "r²SCAN+rVV10", "starting_structure": "a guess, made by putting other elements into another crystal's structure, with its cell estimated from like compounds, by learned potentials and a fit to DFT's volumes"}, "ground_state": {"method": "r²SCAN+rVV10", "program": "our DFT code", "energy_above_hull_meV_per_atom": 14, "magnetic_order": "none"}, "notes_on_the_results": {"notes": ["The rest of the states lies in shells that aren't named, such as most elements' outer s, or in no orbital, as between the atoms. At the conduction-band bottom it is so large that the named shells are a poor description. Most metals' empty p shells aren't projected on, so their neighbours' counts and shares take in part of that weight."]}, "run_times": {"this_property": ["Our DFT code, r²SCAN+rVV10 single point with density of states (6 atoms, 96 k-points, 832-point k-mesh for the density of states): 18 s on 16 vCPUs (Intel Xeon)."]}}